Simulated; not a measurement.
{"formula": "(NH4)3(HSO4)(SO4)", "space_group": "C2", "property": "effective masses", "method": {"name": "r²SCAN+rVV10 without spin–orbit coupling or phonons, as the bare bands' conductivity masses, averaged over each edge's carriers at 300 K", "program": "The DFT code and BoltzTraP2 26.3.1"}, "notes": ["A carrier's mass is the harmonic mean over directions.", "The distance to the next band is the least at one k-point, among the states within 0.1 eV of the edge.", "A density-of-states mass gives the effective density of states at 300 K, and can lie under the conductivity mass where a band isn't parabolic.", "Values are capped at 50 mₑ. A heavier mass is only rough, and the interpolation's noise can make it far too light.", "Coordinates of k are in the reciprocal axes of the conventional cell.", "The remaining notes are on the crystal's structure and ground state.", "In a crystal of molecules, the gap in r²SCAN+rVV10 was typically 35 to 45% narrower than by G₀W₀ in our tests."], "caution": "Some of these results are doubtful; see the notes after them.", "values": {"electron_mass_mₑ": 0.54, "electron_masses_by_direction_mₑ": {"at 12° from a": 0.53, "along b": 0.54, "at 12° from the normal to the ab plane": 0.55}, "electron_density_of_states_mass_mₑ": 0.53, "effective_density_of_conduction_states_at_300_K_per_cm3": 9.8e+18, "conduction_bottom_at": "Γ", "distance_to_the_next_conduction_band_eV": 1.34, "hole_mass_mₑ": "over 50", "hole_masses_by_direction_mₑ": {"along b": 23, "along a": "over 50", "normal to the ab plane": "over 50"}, "hole_density_of_states_mass_mₑ": 21, "effective_density_of_valence_states_at_300_K_per_cm3": 2.4e+21, "valence_top_at": "zone-boundary point k = (1, 0, −0.5)", "distance_to_the_next_valence_band_eV": 0.01}, "structure": {"cell": {"a": 15.013, "b": 5.769, "c": 10.251, "beta": 96.96}, "sites": [["N", "2a", 0, 0, 0], ["N", "2b", 0, 0.4684, 0.5], ["N", "4c", 0.1313, 0.9989, 0.3592], ["N", "4c", 0.1996, 0.5139, 0.8907], ["H", "4c", 0.0256, 0.8957, 0.9333], ["H", "4c", 0.0494, 0.37, 0.5523], ["H", "4c", 0.0296, 0.5672, 0.4348], ["H", "4c", 0.0503, 0.1049, 0.0452], ["H", "4c", 0.0655, 0.966, 0.373], ["H", "4c", 0.1435, 0.916, 0.2734], ["H", "4c", 0.138, 0.1758, 0.3507], ["H", "4c", 0.1795, 0.6841, 0.8825], ["H", "4c", 0.1703, 0.4343, 0.9652], ["H", "4c", 0.1802, 0.4293, 0.8034], ["H", "4c", 0.173, 0.9361, 0.4376], ["H", "4c", 0.2271, 0.4341, 0.3465], ["H", "4c", 0.2324, 0.0056, 0.0888], ["S", "4c", 0.0976, 0.5184, 0.1785], ["S", "4c", 0.1369, 1.0198, 0.6911], ["O", "4c", -0.0001, 0.5309, 0.8357], ["O", "4c", 0.0521, 0.9293, 0.6276], ["O", "4c", 0.139, 0.7319, 0.1333], ["O", "4c", 0.1314, 0.4901, 0.3242], ["O", "4c", 0.1507, 0.9903, 0.8332], ["O", "4c", 0.1308, 0.314, 0.1101], ["O", "4c", 0.153, 0.2598, 0.6513], ["O", "4c", 0.2084, 0.8667, 0.63]], "relaxed_in": "r²SCAN+rVV10", "starting_structure": "a calculated one from the Materials Cloud three-dimensional crystals database, as copied in the data set Massive Atomic Diversity"}, "ground_state": {"method": "r²SCAN+rVV10", "program": "dft", "energy_above_hull_meV_per_atom": 13, "magnetic_order": "none"}, "notes_on_the_results": {"notes": ["Holes, whose edge lies at the zone-boundary point k = (1, 0, −0.5): 23.3 mₑ along b, 120 along a and 2600 normal to the ab plane, with a harmonic mean of 58. Their density-of-states mass, with all bands and valleys, is 21.1 mₑ. At the edge's own wavevector, the next band lies 0.07 eV lower. Among the states within 0.1 eV of the edge, that vertical distance falls to about 0.01 eV.", "A check of the slopes at some points suggests that the interpolation makes the holes about 13% too heavy.", "The remaining notes are on the crystal's structure and ground state.", "The crystal's relaxation moved far from the starting structure.", "The crystal lies 13 meV per atom above another structure of this formula, in space group P-1."], "on_the_method": {"known_error": "We have no test on crystals of molecules or on bands as narrow as its holes', whose masses depend strongly on the functional, and whose real carriers often hop as small polarons."}}, "run_times": {"this_property": ["r²SCAN+rVV10 single point with band energies, 6 runs (52 atoms, 24 k-points): from 10 s (bands at 1 k-point) to 1.9 min (bands at 320 k-points) on 16 vCPUs (AMD EPYC), summing to 5.1 min.", "BoltzTraP2, band interpolation and Boltzmann transport (52 atoms, 8 bands, 243 irreducible k-points): 3 s on 4 vCPUs (AMD EPYC).", "Together these used 82 vCPU-minutes."]}}